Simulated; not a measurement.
{"material": "amorphous Si₃₇Al₃₃La₃₀ oxide", "family": "amorphous high-κ oxides", "design": {"base": "Al", "second": "Si", "second_percent": 37, "third": "La", "third_percent": 30, "fourth": null, "fourth_percent": 0, "nitrogen": 0}, "nominal_atomic_percent": {"Al": 12.29, "La": 11.17, "O": 62.76, "Si": 13.78}, "method": "One cell of this glass, which learned potentials quenched from the melt and DFT then relaxed. One cell's values scatter about the glass's. Springs kept the hot anions from pairing. So fast a quench leaves more disorder than a real glass has, and the composition may really crystallise or unmix. VASP then calculated the cells in r²SCAN+rVV10 at one k-point, without spin. A cell counts as relaxed if no force is over 0.15 eV/Å. A learned potential proposes how the ions follow a strain or a field, and directions in which it slides are pinned. That can leave one cell's modulus a fifth too high. The moduli are Voigt's averages, an upper bound. Neighbours are counted within 1.32 times the cation's usual distance to its three nearest anions, and their means are over the cations. The mean bond length averages each kind of bond's median. The formation energy is from the elements' crystals and molecules, whose runs had their own cutoff and k-meshes, with no correction. ε∞ and the Born charges are plain r²SCAN's. The spectrum is VASP's r²SCAN+U, with a U of 3 eV on La's 4f shell, in Dudarev's form. It is of independent electrons on a 2×2×2 mesh, with the empty bands raised by HSE06's shift from r²SCAN+U's levels. Tauc's line is fitted where α is 30,000 to 200,000 per cm, and no gap is given where it ends well below the cells' lowest transitions. The index is at 633 nm, from ε∞ in a finite field, with that spectrum's dispersion.", "check_against_measurements": {"summary": "Against measurements on dense films and bulk glasses of oxides and oxynitrides, this method's mean error, and its root-mean-square error in a change, were: density 1% low and 5% (45 cases); Young's modulus 18% low and 21% (29 cases); index 1% high and 3% (34 cases); dielectric constant κ 3% low and 37% (76 cases); Tauc gap 13% low and 23% (31 cases, and 1 with no value). Over amorphous materials of all sorts, they were 1% high and 2% for 50 bond lengths, and 1% high and 13% for 53 coordination numbers. No formation energy or thermal conductivity was compared. Those cases had no U on La, so the Tauc gap and the index with it haven't been compared with measurements.", "properties": {"density": {"bar": "met", "least_change_taken_as_resolved": "12%"}, "Young's modulus": {"bar": "missed, with an error in a change of 21% (23% among films), against a bar of 11% and 64% for predicting no change", "least_change_taken_as_resolved": "26%"}, "refractive index": {"bar": "missed, with an error in a change of 4.1% among films, against a bar of 3.5% and 19% for predicting no change", "least_change_taken_as_resolved": "7%"}, "dielectric constant κ": {"bar": "missed, with an error in a change of 37% (45% among films), against a bar of 15% and 90% for predicting no change", "least_change_taken_as_resolved": "57%"}, "Tauc gap": {"bar": "missed, with an error in a change of 23%, against a bar of 9% and 39% for predicting no change", "least_change_taken_as_resolved": "26%"}, "mean bond length": {"bar": "missed, with an error in a change of 2.7% among films, against a bar of 2% and 22% for predicting no change", "least_change_taken_as_resolved": "4%"}, "mean coordination number": {"bar": "missed, with an error in a change of 13% (15% among films), against a bar of 10% and 69% for predicting no change", "least_change_taken_as_resolved": "17%"}}}, "known_limit": "In the comparison with measurements, five of nine films with much La or Zr had a calculated κ of 1.6 to 1.8 times the measured one, though two of LaLuO₃ had a third too little. So a rise in κ that comes from adding either may not be real.", "atoms_in_the_cell": {"Al": 12, "La": 12, "O": 64, "Si": 14}, "density_g_per_cm3": 4.019, "youngs_modulus_gpa": 84.297, "mean_coordination": 5.0, "mean_bond_length_angstrom": 2.056, "formation_energy_ev_per_atom": -3.337, "static_dielectric_constant": 10.706, "refractive_index": 1.735, "tauc_gap_ev": 6.089, "bulk_modulus_gpa": 60.072, "shear_modulus_gpa": 33.289, "electronic_dielectric_constant": 2.955, "hse06_gap_between_levels_at_gamma_ev": 5.553, "failures": [], "structure_from_the_learned_potential": {"cubic_cell_side_angstrom": 11.275, "positions_angstrom": {"Al": [[6.322, 2.312, 4.829], [6.291, 4.778, 9.597], [2.481, 2.664, 0.473], [4.563, 11.173, 5.451], [4.389, 10.772, 2.002], [0.875, 8.302, 10.454], [10.78, 7.402, 7.652], [0.212, 10.29, 6.41], [8.164, 7.16, 3.319], [5.183, 7.804, 9.181], [1.116, 3.512, 3.394], [0.018, 4.212, 6.779]], "La": [[2.6, 5.79, 9.024], [3.11, 3.504, 6.028], [8.31, 2.595, 10.761], [6.329, 5.92, 6.177], [9.296, 10.485, 10.898], [10.087, 0.643, 3.165], [0.345, 6.388, 4.404], [8.994, 6.716, 10.922], [3.669, 7.233, 1.476], [6.269, 0.255, 8.368], [7.144, 4.507, 2.207], [1.707, 0.828, 8.677]], "O": [[1.629, 4.416, 7.584], [11.16, 2.624, 7.726], [7.471, 4.551, 8.232], [1.107, 1.749, 3.683], [11.274, 11.095, 1.28], [10.66, 8.713, 6.325], [6.849, 2.383, 1.299], [10.623, 0.163, 7.365], [3.294, 0.162, 4.253], [2.782, 4.082, 3.548], [7.508, 0.623, 10.157], [11.169, 6.096, 6.596], [4.069, 10.389, 6.988], [5.257, 3.376, 3.854], [7.395, 5.859, 4.221], [0.741, 4.067, 5.102], [10.212, 1.213, 9.685], [7.033, 3.472, 5.977], [8.101, 9.948, 8.211], [7.118, 8.519, 3.255], [9.653, 7.76, 4.103], [5.375, 10.512, 0.573], [4.241, 3.885, 7.974], [7.611, 1.797, 3.731], [3.589, 8.108, 8.358], [10.48, 4.822, 11.268], [0.727, 10.782, 4.822], [3.853, 5.848, 5.94], [2.069, 1.346, 6.206], [7.338, 4.92, 11.0], [8.09, 8.249, 6.114], [1.109, 3.324, 1.371], [3.759, 2.599, 1.637], [6.571, 7.62, 7.998], [5.623, 9.577, 9.429], [4.731, 5.088, 1.974], [5.805, 10.068, 4.982], [1.598, 9.926, 7.498], [9.727, 2.852, 1.596], [5.364, 1.368, 5.933], [3.071, 3.498, 10.285], [7.586, 8.912, 11.161], [9.334, 10.37, 4.783], [2.591, 6.952, 3.739], [11.137, 4.751, 2.773], [5.086, 7.573, 4.681], [9.176, 7.494, 8.378], [8.523, 2.051, 7.765], [5.064, 6.0, 9.31], [2.084, 7.208, 11.166], [8.262, 0.201, 1.752], [1.365, 10.047, 10.486], [10.518, 8.419, 11.07], [8.538, 6.355, 1.852], [1.864, 1.164, 11.102], [3.954, 1.382, 8.897], [5.587, 0.537, 2.789], [2.753, 8.285, 5.898], [5.768, 3.09, 9.849], [2.693, 10.614, 1.521], [9.495, 4.207, 6.53], [4.578, 9.148, 2.767], [0.724, 7.513, 8.863], [5.178, 7.902, 11.087]], "Si": [[1.841, 0.695, 4.724], [7.966, 8.436, 7.773], [10.076, 1.501, 8.1], [10.848, 3.995, 1.301], [5.724, 8.917, 3.9], [7.013, 1.114, 2.304], [3.045, 9.17, 7.248], [4.263, 2.921, 9.271], [4.131, 3.748, 2.698], [1.464, 11.007, 0.563], [8.183, 3.564, 7.123], [9.33, 8.878, 5.256], [3.534, 7.146, 5.031], [6.026, 9.338, 11.016]]}}, "structure_relaxed_by_dft": {"cubic_cell_side_angstrom": 11.208, "positions_angstrom": {"Al": [[6.323, 2.27, 4.8], [6.267, 4.785, 9.548], [2.501, 2.658, 0.425], [4.549, 11.081, 5.413], [4.319, 10.767, 2.051], [0.906, 8.245, 10.42], [10.735, 7.347, 7.618], [0.188, 10.217, 6.355], [8.086, 7.138, 3.287], [5.122, 7.792, 9.198], [1.142, 3.493, 3.348], [0.072, 4.13, 6.729]], "La": [[2.587, 5.76, 8.848], [3.172, 3.437, 5.942], [8.247, 2.576, 10.676], [6.242, 5.897, 6.17], [9.265, 10.398, 10.843], [10.015, 0.648, 3.173], [0.238, 6.333, 4.375], [8.953, 6.674, 10.868], [3.647, 7.103, 1.498], [6.209, 0.283, 8.316], [7.221, 4.411, 2.261], [1.677, 0.883, 8.575]], "O": [[1.695, 4.188, 7.547], [11.064, 2.579, 7.685], [7.448, 4.59, 8.168], [1.091, 1.728, 3.612], [11.174, 11.073, 1.256], [10.577, 8.631, 6.28], [6.782, 2.329, 1.287], [10.507, 0.143, 7.293], [3.292, 0.157, 4.197], [2.815, 4.024, 3.492], [7.455, 0.608, 10.112], [0.008, 6.014, 6.633], [4.037, 10.386, 6.983], [5.254, 3.319, 3.84], [7.367, 5.844, 4.236], [0.77, 4.029, 5.049], [10.136, 1.178, 9.635], [6.993, 3.465, 5.93], [8.054, 9.9, 8.16], [6.999, 8.452, 3.14], [9.549, 7.799, 4.043], [5.367, 10.53, 0.649], [4.336, 3.934, 7.872], [7.627, 1.811, 3.691], [3.561, 8.087, 8.318], [10.437, 4.787, 11.14], [0.712, 10.692, 4.76], [3.742, 5.847, 6.0], [2.033, 1.335, 6.127], [7.319, 4.889, 10.949], [8.005, 8.174, 6.091], [1.131, 3.319, 1.326], [3.767, 2.517, 1.6], [6.516, 7.571, 8.019], [5.562, 9.567, 9.42], [4.791, 5.005, 1.938], [5.726, 9.887, 5.001], [1.558, 9.882, 7.458], [9.641, 2.869, 1.575], [5.372, 1.327, 5.903], [3.103, 3.53, 10.2], [7.537, 8.862, 11.108], [9.226, 10.367, 4.832], [2.468, 6.861, 3.744], [11.085, 4.723, 2.726], [4.995, 7.419, 4.545], [9.133, 7.448, 8.346], [8.435, 2.067, 7.747], [5.007, 5.989, 9.338], [2.097, 7.131, 11.114], [8.222, 0.157, 1.751], [1.346, 9.992, 10.43], [10.492, 8.339, 11.072], [8.546, 6.287, 1.871], [1.815, 1.201, 10.969], [3.927, 1.436, 8.77], [5.58, 0.513, 2.891], [2.764, 8.319, 5.83], [5.784, 3.072, 9.763], [2.644, 10.67, 1.53], [9.478, 4.171, 6.453], [4.454, 9.107, 2.747], [0.738, 7.484, 8.827], [5.122, 7.913, 11.092]], "Si": [[1.821, 0.674, 4.649], [7.906, 8.381, 7.753], [9.974, 1.463, 8.052], [10.8, 3.975, 1.254], [5.62, 8.814, 3.84], [6.977, 1.071, 2.295], [3.018, 9.156, 7.217], [4.278, 2.958, 9.168], [4.165, 3.676, 2.649], [1.433, 10.993, 0.537], [8.148, 3.58, 7.067], [9.229, 8.855, 5.246], [3.444, 7.091, 5.008], [5.98, 9.342, 11.01]]}}, "run_times": ["melt and quench on the learned potential PET-MAD-S 1.6, 2 runs (102 atoms): 4,262 to 7,501 s each on 4 vCPUs (AMD EPYC, Intel Xeon).", "r²SCAN+rVV10 relaxation in VASP, 6 runs (102 atoms): 333 to 1,631 s each on 16 vCPUs (AMD EPYC, Intel Xeon).", "r²SCAN response to a field in VASP, 4 runs (102 atoms): 1,569 to 2,797 s each on 16 vCPUs (AMD EPYC).", "r²SCAN+rVV10 force constants in VASP, 4 runs (102 atoms): 667 to 1,302 s each on 16 vCPUs (AMD EPYC, Intel Xeon).", "r²SCAN+rVV10 elastic constants in VASP, 6 runs (102 atoms): 897 to 2,466 s each on 16 vCPUs (AMD EPYC, Intel Xeon).", "HSE06 levels in VASP, 4 runs (102 atoms): 249 to 370 s each on 16 vCPUs (AMD EPYC, Intel Xeon).", "melt and quench on the learned potential PET-MAD-S 1.6 (with VASP's single points, to correct its pressure), 4 runs (102 atoms): 3,894 to 4,117 s each on 4 vCPUs (Intel Xeon).", "r²SCAN response to a field in VASP (again, by damped steps, as the Born charges had missed their sum rule) (102 atoms): 3,054 s on 16 vCPUs (AMD EPYC).", "r²SCAN+U levels in VASP, 4 runs (102 atoms): 188 to 467 s each on 4 vCPUs (AMD EPYC, Intel Xeon).", "r²SCAN+U optical spectrum in VASP, 4 runs (102 atoms): 555 to 859 s each on 16 vCPUs (AMD EPYC, Intel Xeon)."]}